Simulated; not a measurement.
{"material": "PdCu₃ on diamond(110)", "family": "contacts to diamond", "design": {"semiconductor": "diamond", "face": "(110)", "contact": "PdCu3", "termination": null}, "name": "PdCu₃ on diamond(110)", "semiconductor": "diamond", "semiconductor_face": "(110)", "contact": "PdCu3", "contact_structure": "relaxed from COD 5910109", "contact_space_group": "Pm-3m", "spin": "none, so any magnetic order is left out", "terminating_element": null, "segregated_element": null, "method": "Periodic cells of alternating semiconductor and contact, each with two interfaces and its own orientation of the contact, which takes the strain. The learned potential PET-MAD chose each cell's endings and arrangement. Our DFT code then relaxed all but the semiconductor's middle in r²SCAN (PAW, 480 eV). A barrier joins r²SCAN's Fermi level to the bulk's HSE06 band edges through the electrostatic potential in that middle, with spin–orbit coupling in the valence edge. It and the interface energy are means of the cell's two interfaces. The interface energy is against the bulk semiconductor and the strained contact, whose strain energy is the learned potential's, at the chemical potentials given, which are in the middle of any range that is left free, and against the pure element for any added atoms. That with no reservoir has each cell at the potentials that favour it least, of those that the two crystals allow. A relaxation has settled once its forces are under 0.12 eV/Å and the next step promises under 0.03 eV, or once they are under 0.35 eV/Å and two steps have gained under 0.03 eV.", "check_against_measurements": {"summary": "This method failed its comparison with measurements on such contacts. Against published hole barriers of 38 contacts on bare or terminated diamond, it was 0.62 eV off (root mean square), and 0.31 eV too high on average. The difference between two contacts or terminations was 0.66 eV off, which ties with the 0.67 eV of predicting none. Compounds and interface energies are unchecked. That comparison came before terminated faces were made to keep their order, and a rerun of most of those cases was no better. The calculated gap is 5.30 eV, against a measured 5.47 (as quoted by Baumann and Nemanich, Journal of Applied Physics 83, 2072, 1998). So these values are this method's, and aren't known to be a real contact's.", "properties": {}}, "notes": ["every interface is clean and at 0 K; the search lets the outer 3 to 4 Å of each crystal mix, which for a reactive metal can take up most or all of the contact, as that may be only 11 Å thick", "the search is short and can miss the lowest arrangement, and the barriers have no image lowering or band bending", "the k-mesh is shifted to leave out the zone's centre, so states at a band's very edge aren't sampled; a negative barrier means that the Fermi level lies in the band, and its size is rough", "VASP supplied the band edges' small steps from the k-mesh to the true extrema, and the spin–orbit shift"], "electron_barrier_eV": 4.05, "hole_barrier_eV": 1.25, "hse06_band_gap_eV": 5.3, "interface_energy_J_per_m2": 4.23, "interface_energy_with_no_reservoir_J_per_m2": 4.3, "values_are": "means over the cells", "cells_without_a_result": 0, "barrier_standard_error_eV": 0.1, "barrier_standard_error_is": "from the 0.14 eV by which such a contact's cells usually scatter", "chemical_potentials_against_the_elements_eV": {"C": 0.0, "Pd": -0.2, "Cu": -0.07}, "cells": [{"contact_face": "(100)", "contact_strains_percent": [2.8, -3.1], "area_angstrom2": 53.8, "formula": "C144Cu40Pd16", "electron_barrier_eV": 3.99, "hole_barrier_eV": 1.31, "interface_energy_J_per_m2": 4.23, "k_mesh": [4, 4, 1], "largest_force_eV_per_angstrom": 0.284, "relaxation_settled": true, "thickest_mixed_layer_angstrom": 0.0, "contact_atoms": 56, "contact_atoms_over_3.6_angstrom_from_the_semiconductors": 40, "structure_from_the_learned_potential": {"lattice_angstrom": [[0.0, 7.121, 0.0], [-7.553, 0.0, 0.0], [3.782, -1.78, 28.44]], "species": ["Cu", "Cu", "Cu", "Cu", "Cu", "Cu", "Cu", "Cu", "Cu", "Cu", "Cu", "Cu", "Pd", "Pd", "Pd", "Pd", "C", "C", "C", "C", "C", "C", "C", "C", "C", "C", "C", "C", "C", "C", "C", "C", "C", "C", "C", "C", "C", "C", "C", "C", "C", "C", "C", "C", "C", "C", "C", "C", "C", "C", "C", "C", "C", "C", "C", "C", "C", "C", "C", "C", "C", "C", "C", "C", "C", "C", "C", "C", "C", "C", "C", "C", "C", "C", "C", "C", "C", "C", "C", "C", "C", "C", "C", "C", "C", "C", "C", "C", "C", "C", "C", "C", "C", "C", "C", "C", "C", "C", "C", "C", "C", "C", "C", "C", "C", "C", "C", "C", "C", "C", "C", "C", "C", "C", "C", "C", "C", "C", "C", "C", "C", "C", "C", "C", "C", "C", "C", "C", "C", "C", "C", "C", "C", "C", "C", "C", "C", "C", "C", "C", "C", "C", "C", "C", "C", "C", "C", "C", "C", "C", "C", "C", "C", "C", "C", "C", "C", "C", "C", "C", "Pd", "Pd", "Pd", "Pd", "Cu", "Cu", "Cu", "Cu", "Cu", "Cu", "Cu", "Cu", "Cu", "Cu", "Cu", "Cu", "Pd", "Cu", "Pd", "Cu", "Pd", "Cu", "Pd", "Cu", "Cu", "Cu", "Cu", "Cu", "Cu", "Cu", "Cu", "Cu", "Pd", "Cu", "Pd", "Cu", "Pd", "Cu", "Pd", "Cu"], "cartesian_positions_angstrom": [[-6.926, 0.443, -10.55], [-3.148, 4.005, -10.549], [-6.926, 4.004, -10.549], [-3.148, 0.445, -10.55], [-5.037, 2.232, -10.517], [-5.037, 5.793, -10.517], [-1.261, 2.215, -10.514], [-1.261, 5.776, -10.514], [-6.924, 2.224, -8.852], [-3.148, 5.786, -8.852], [-3.149, 2.224, -8.852], [-6.924, 5.785, -8.851], [-5.037, 0.457, -8.517], [-5.036, 4.018, -8.515], [-1.259, 3.99, -8.509], [-1.258, 0.429, -8.51], [-3.799, 5.416, -6.911], [-0.023, 2.609, -6.913], [-6.27, 5.404, -6.909], [-6.271, 1.839, -6.911], [-2.49, 6.178, -6.914], [-2.493, 2.605, -6.908], [-3.805, 1.846, -6.915], [-0.027, 6.166, -6.911], [-1.256, 1.776, -6.866], [-1.262, 5.339, -6.866], [-5.038, 6.238, -6.867], [-5.038, 2.675, -6.863], [-2.512, 3.568, -5.682], [-7.543, 3.571, -5.692], [-7.542, 0.005, -5.684], [-6.286, 4.45, -5.68], [-3.772, 4.449, -5.689], [-2.517, 0.015, -5.688], [-3.772, 0.894, -5.689], [-6.284, 0.883, -5.685], [-1.25, 0.866, -5.657], [-5.023, 0.022, -5.652], [-5.029, 3.582, -5.649], [-1.25, 4.429, -5.657], [-2.511, 2.672, -4.408], [-7.547, 6.226, -4.409], [-6.292, 5.344, -4.406], [-3.768, 1.79, -4.415], [-7.542, 2.673, -4.417], [-6.287, 1.784, -4.411], [-3.765, 5.344, -4.406], [-2.509, 6.229, -4.418], [-1.252, 1.779, -4.403], [-5.03, 2.678, -4.397], [-1.251, 5.336, -4.407], [-5.029, 6.232, -4.399], [0.0, 0.0, -3.147], [-1.259, 4.451, -3.147], [0.0, 3.561, -3.147], [-1.259, 0.89, -3.147], [-5.036, 0.0, -3.147], [-6.294, 4.451, -3.147], [-5.036, 3.561, -3.147], [-6.294, 0.89, -3.147], [-2.518, 0.0, -3.147], [-3.777, 4.451, -3.147], [-2.518, 3.561, -3.147], [-3.777, 0.89, -3.147], [-6.294, 1.78, -1.888], [0.0, 6.231, -1.888], [-6.294, 5.341, -1.888], [0.0, 2.67, -1.888], [-3.777, 1.78, -1.888], [-5.036, 6.231, -1.888], [-3.777, 5.341, -1.888], [-5.036, 2.67, -1.888], [-1.259, 1.78, -1.888], [-2.518, 6.231, -1.888], [-1.259, 5.341, -1.888], [-2.518, 2.67, -1.888], [-5.036, 3.561, -0.629], [-6.294, 0.89, -0.629], [-5.036, 0.0, -0.629], [-6.294, 4.451, -0.629], [-2.518, 3.561, -0.629], [-3.777, 0.89, -0.629], [-2.518, 0.0, -0.629], [-3.777, 4.451, -0.629], [0.0, 3.561, -0.629], [-1.259, 0.89, -0.629], [0.0, 0.0, -0.629], [-1.259, 4.451, -0.629], [-3.777, 5.341, 0.629], [-5.036, 2.67, 0.629], [-3.777, 1.78, 0.629], [-5.036, 6.231, 0.629], [-1.259, 5.341, 0.629], [-2.518, 2.67, 0.629], [-1.259, 1.78, 0.629], [-2.518, 6.231, 0.629], [-6.294, 5.341, 0.629], [-7.553, 2.67, 0.629], [-6.294, 1.78, 0.629], [-7.553, 6.231, 0.629], [-2.518, 0.0, 1.888], [-3.777, 4.451, 1.888], [-2.518, 3.561, 1.888], [-3.777, 0.89, 1.888], [0.0, 0.0, 1.888], [-1.259, 4.451, 1.888], [0.0, 3.561, 1.888], [-1.259, 0.89, 1.888], [-5.036, 0.0, 1.888], [-6.294, 4.451, 1.888], [-5.036, 3.561, 1.888], [-6.294, 0.89, 1.888], [-1.259, 1.78, 3.147], [-2.518, 6.231, 3.147], [-1.259, 5.341, 3.147], [-2.518, 2.67, 3.147], [-6.294, 1.78, 3.147], [-7.553, 6.231, 3.147], [-6.294, 5.341, 3.147], [-7.553, 2.67, 3.147], [-3.777, 1.78, 3.147], [-5.036, 6.231, 3.147], [-3.777, 5.341, 3.147], [-5.036, 2.67, 3.147], [-1.259, 0.887, 4.401], [-5.034, 3.56, 4.403], [-5.035, -0.006, 4.402], [-7.552, 3.572, 4.406], [-6.295, 0.886, 4.409], [-1.265, 4.454, 4.399], [-3.773, 0.883, 4.399], [-2.519, 3.555, 4.404], [0.006, 0.003, 4.405], [-3.769, 4.446, 4.412], [-2.521, -0.003, 4.418], [-6.295, 4.453, 4.41], [-1.249, 1.802, 5.649], [-5.031, 2.651, 5.653], [-5.021, 6.214, 5.658], [-1.251, 5.363, 5.65], [-7.549, 2.673, 5.679], [-6.296, 1.792, 5.681], [-6.281, 5.355, 5.682], [-3.775, 1.783, 5.674], [-2.512, 2.661, 5.682], [-7.546, 6.226, 5.682], [-2.509, 6.218, 5.688], [-3.766, 5.35, 5.681], [-1.252, 0.9, 6.863], [-5.015, 7.126, 6.865], [-5.035, 3.557, 6.863], [-1.26, 4.459, 6.862], [-0.024, 3.633, 6.902], [-6.254, 0.828, 6.904], [-6.266, 4.392, 6.904], [-2.481, 0.064, 6.903], [-3.798, 4.383, 6.9], [-0.015, 0.074, 6.902], [-2.489, 3.621, 6.906], [-3.782, 0.836, 6.908], [-5.033, 5.773, 8.506], [-5.033, 2.212, 8.507], [-1.255, 2.237, 8.512], [-1.255, 5.798, 8.511], [-6.924, 4.005, 8.846], [-6.922, 0.445, 8.846], [-3.142, 0.445, 8.847], [-3.145, 4.006, 8.846], [-5.035, 3.997, 10.511], [-5.034, 0.436, 10.511], [-1.258, 4.01, 10.512], [-1.257, 0.449, 10.513], [-6.921, 2.224, 10.548], [-3.147, 5.784, 10.548], [-6.921, 5.784, 10.548], [-3.147, 2.224, 10.548], [-5.032, 2.218, 12.37], [-6.921, 4.004, 12.377], [-1.255, 2.229, 12.37], [-3.144, 4.004, 12.377], [-5.032, 5.778, 12.37], [-6.921, 0.443, 12.377], [-1.255, 5.79, 12.37], [-3.144, 0.443, 12.377], [-6.921, 2.224, 14.219], [-5.034, 3.997, 14.219], [-3.144, 2.224, 14.219], [-1.258, 4.01, 14.218], [-6.921, 5.784, 14.219], [-5.034, 0.437, 14.219], [-3.144, 5.784, 14.219], [-1.258, 0.449, 14.218], [-5.031, 2.217, 16.068], [-6.92, 4.004, 16.061], [-1.255, 2.23, 16.067], [-3.144, 4.004, 16.061], [-5.031, 5.777, 16.068], [-6.92, 0.443, 16.061], [-1.255, 5.79, 16.067], [-3.144, 0.443, 16.061]]}, "structure_relaxed_in_r2scan": {"lattice_angstrom": [[0.0, 7.121, 0.0], [-7.553, 0.0, 0.0], [3.777, -1.791, 28.435]], "species": ["Cu", "Cu", "Cu", "Cu", "Cu", "Cu", "Cu", "Cu", "Cu", "Cu", "Cu", "Cu", "Pd", "Pd", "Pd", "Pd", "C", "C", "C", "C", "C", "C", "C", "C", "C", "C", "C", "C", "C", "C", "C", "C", "C", "C", "C", "C", "C", "C", "C", "C", "C", "C", "C", "C", "C", "C", "C", "C", "C", "C", "C", "C", "C", "C", "C", "C", "C", "C", "C", "C", "C", "C", "C", "C", "C", "C", "C", "C", "C", "C", "C", "C", "C", "C", "C", "C", "C", "C", "C", "C", "C", "C", "C", "C", "C", "C", "C", "C", "C", "C", "C", "C", "C", "C", "C", "C", "C", "C", "C", "C", "C", "C", "C", "C", "C", "C", "C", "C", "C", "C", "C", "C", "C", "C", "C", "C", "C", "C", "C", "C", "C", "C", "C", "C", "C", "C", "C", "C", "C", "C", "C", "C", "C", "C", "C", "C", "C", "C", "C", "C", "C", "C", "C", "C", "C", "C", "C", "C", "C", "C", "C", "C", "C", "C", "C", "C", "C", "C", "C", "C", "Pd", "Pd", "Pd", "Pd", "Cu", "Cu", "Cu", "Cu", "Cu", "Cu", "Cu", "Cu", "Cu", "Cu", "Cu", "Cu", "Pd", "Cu", "Pd", "Cu", "Pd", "Cu", "Pd", "Cu", "Cu", "Cu", "Cu", "Cu", "Cu", "Cu", "Cu", "Cu", "Pd", "Cu", "Pd", "Cu", "Pd", "Cu", "Pd", "Cu"], "cartesian_positions_angstrom": [[-6.922, 0.449, -10.541], [-3.145, 4.011, -10.54], [-6.922, 4.01, -10.54], [-3.145, 0.45, -10.54], [-5.033, 2.24, -10.514], [-5.034, 5.801, -10.514], [-1.257, 2.22, -10.514], [-1.257, 5.78, -10.515], [-6.922, 2.229, -8.835], [-3.146, 5.791, -8.835], [-3.146, 2.23, -8.834], [-6.922, 5.791, -8.834], [-5.034, 0.457, -8.521], [-5.034, 4.018, -8.521], [-1.257, 4.003, -8.521], [-1.258, 0.442, -8.522], [-3.8, 5.409, -6.882], [-0.024, 2.61, -6.883], [-6.274, 5.41, -6.879], [-6.273, 1.844, -6.88], [-2.496, 6.174, -6.881], [-2.497, 2.609, -6.879], [-3.802, 1.844, -6.88], [-0.026, 6.174, -6.882], [-1.26, 1.774, -6.846], [-1.26, 5.337, -6.848], [-5.036, 6.243, -6.848], [-5.037, 2.68, -6.849], [-2.517, 3.57, -5.676], [-7.553, 3.57, -5.684], [-7.555, 0.007, -5.677], [-6.292, 4.442, -5.682], [-3.779, 4.442, -5.686], [-2.517, 0.01, -5.678], [-3.776, 0.881, -5.679], [-6.293, 0.875, -5.684], [-1.258, 0.86, -5.651], [-5.032, 0.028, -5.65], [-5.035, 3.587, -5.651], [-1.258, 4.423, -5.654], [-2.516, 2.664, -4.406], [-7.55, 6.223, -4.406], [-6.296, 5.344, -4.409], [-3.773, 1.788, -4.408], [-7.548, 2.668, -4.411], [-6.296, 1.782, -4.412], [-3.774, 5.343, -4.412], [-2.517, 6.222, -4.409], [-1.256, 1.777, -4.402], [-5.037, 2.673, -4.4], [-1.256, 5.334, -4.401], [-5.035, 6.232, -4.4], [0.0, 0.0, -3.147], [-1.259, 4.451, -3.147], [0.0, 3.561, -3.147], [-1.259, 0.89, -3.147], [-5.036, 0.0, -3.147], [-6.294, 4.451, -3.147], [-5.036, 3.561, -3.147], [-6.294, 0.89, -3.147], [-2.518, 0.0, -3.147], [-3.777, 4.451, -3.147], [-2.518, 3.561, -3.147], [-3.777, 0.89, -3.147], [-6.294, 1.78, -1.888], [0.0, 6.231, -1.888], [-6.294, 5.341, -1.888], [0.0, 2.67, -1.888], [-3.777, 1.78, -1.888], [-5.036, 6.231, -1.888], [-3.777, 5.341, -1.888], [-5.036, 2.67, -1.888], [-1.259, 1.78, -1.888], [-2.518, 6.231, -1.888], [-1.259, 5.341, -1.888], [-2.518, 2.67, -1.888], [-5.036, 3.561, -0.629], [-6.294, 0.89, -0.629], [-5.036, 0.0, -0.629], [-6.294, 4.451, -0.629], [-2.518, 3.561, -0.629], [-3.777, 0.89, -0.629], [-2.518, 0.0, -0.629], [-3.777, 4.451, -0.629], [0.0, 3.561, -0.629], [-1.259, 0.89, -0.629], [0.0, 0.0, -0.629], [-1.259, 4.451, -0.629], [-3.777, 5.341, 0.629], [-5.036, 2.67, 0.629], [-3.777, 1.78, 0.629], [-5.036, 6.231, 0.629], [-1.259, 5.341, 0.629], [-2.518, 2.67, 0.629], [-1.259, 1.78, 0.629], [-2.518, 6.231, 0.629], [-6.294, 5.341, 0.629], [-7.553, 2.67, 0.629], [-6.294, 1.78, 0.629], [-7.553, 6.231, 0.629], [-2.518, 0.0, 1.888], [-3.777, 4.451, 1.888], [-2.518, 3.561, 1.888], [-3.777, 0.89, 1.888], [0.0, 0.0, 1.888], [-1.259, 4.451, 1.888], [0.0, 3.561, 1.888], [-1.259, 0.89, 1.888], [-5.036, 0.0, 1.888], [-6.294, 4.451, 1.888], [-5.036, 3.561, 1.888], [-6.294, 0.89, 1.888], [-1.259, 1.78, 3.147], [-2.518, 6.231, 3.147], [-1.259, 5.341, 3.147], [-2.518, 2.67, 3.147], [-6.294, 1.78, 3.147], [-7.553, 6.231, 3.147], [-6.294, 5.341, 3.147], [-7.553, 2.67, 3.147], [-3.777, 1.78, 3.147], [-5.036, 6.231, 3.147], [-3.777, 5.341, 3.147], [-5.036, 2.67, 3.147], [-1.259, 0.89, 4.4], [-5.035, 3.554, 4.405], [-5.032, -0.005, 4.402], [-7.548, 3.564, 4.409], [-6.29, 0.887, 4.408], [-1.258, 4.45, 4.398], [-3.772, 0.884, 4.408], [-2.52, 3.563, 4.411], [0.008, 0.009, 4.407], [-3.773, 4.442, 4.406], [-2.521, 0.0, 4.413], [-6.295, 4.447, 4.411], [-1.255, 1.803, 5.654], [-5.031, 2.64, 5.657], [-5.031, 6.2, 5.653], [-1.249, 5.363, 5.651], [-7.553, 2.659, 5.68], [-6.291, 1.79, 5.679], [-6.289, 5.348, 5.684], [-3.775, 1.786, 5.68], [-2.513, 2.656, 5.68], [-7.548, 6.222, 5.677], [-2.509, 6.214, 5.683], [-3.773, 5.346, 5.678], [-1.253, 0.894, 6.851], [-5.033, 7.109, 6.85], [-5.033, 3.55, 6.851], [-1.252, 4.456, 6.85], [-0.016, 3.622, 6.88], [-6.265, 0.829, 6.88], [-6.266, 4.388, 6.883], [-2.49, 0.062, 6.88], [-3.798, 4.386, 6.88], [-0.015, 0.061, 6.879], [-2.491, 3.624, 6.878], [-3.798, 0.823, 6.88], [-5.033, 5.775, 8.522], [-5.032, 2.213, 8.521], [-1.257, 2.229, 8.522], [-1.256, 5.789, 8.523], [-6.921, 4.0, 8.835], [-6.922, 0.441, 8.834], [-3.144, 0.44, 8.834], [-3.144, 4.002, 8.834], [-5.033, 3.99, 10.514], [-5.033, 0.43, 10.514], [-1.256, 4.011, 10.515], [-1.256, 0.451, 10.515], [-6.921, 2.22, 10.54], [-3.145, 5.781, 10.54], [-6.921, 5.781, 10.54], [-3.145, 2.221, 10.54], [-5.033, 2.21, 12.363], [-6.921, 4.0, 12.367], [-1.256, 2.23, 12.364], [-3.144, 4.0, 12.368], [-5.033, 5.77, 12.363], [-6.921, 0.44, 12.367], [-1.256, 5.791, 12.364], [-3.145, 0.44, 12.367], [-6.921, 2.22, 14.217], [-5.033, 3.989, 14.217], [-3.144, 2.22, 14.217], [-1.256, 4.011, 14.217], [-6.921, 5.781, 14.217], [-5.033, 0.429, 14.217], [-3.144, 5.78, 14.217], [-1.256, 0.451, 14.218], [-5.033, 2.209, 16.071], [-6.921, 4.0, 16.067], [-1.256, 2.23, 16.072], [-3.144, 4.0, 16.067], [-5.033, 5.77, 16.071], [-6.921, 0.44, 16.067], [-1.256, 5.791, 16.071], [-3.144, 0.439, 16.067]]}}, {"contact_face": "(110)", "contact_strains_percent": [-3.1, -3.1], "area_angstrom2": 35.9, "formula": "C96Cu32Pd12", "electron_barrier_eV": 4.12, "hole_barrier_eV": 1.18, "interface_energy_J_per_m2": 4.23, "k_mesh": [6, 6, 1], "largest_force_eV_per_angstrom": 0.333, "relaxation_settled": true, "thickest_mixed_layer_angstrom": 0.0, "contact_atoms": 44, "contact_atoms_over_3.6_angstrom_from_the_semiconductors": 28, "structure_from_the_learned_potential": {"lattice_angstrom": [[5.035, 3.561, 0.0], [-5.035, 3.561, 0.0], [-1.275, -1.784, 30.369]], "species": ["Pd", "Pd", "Cu", "Cu", "Cu", "Cu", "Cu", "Cu", "Cu", "Cu", "Pd", "Pd", "C", "C", "C", "C", "C", "C", "C", "C", "C", "C", "C", "C", "C", "C", "C", "C", "C", "C", "C", "C", "C", "C", "C", "C", "C", "C", "C", "C", "C", "C", "C", "C", "C", "C", "C", "C", "C", "C", "C", "C", "C", "C", "C", "C", "C", "C", "C", "C", "C", "C", "C", "C", "C", "C", "C", "C", "C", "C", "C", "C", "C", "C", "C", "C", "C", "C", "C", "C", "C", "C", "C", "C", "C", "C", "C", "C", "C", "C", "C", "C", "C", "C", "C", "C", "C", "C", "C", "C", "C", "C", "C", "C", "C", "C", "C", "C", "Pd", "Pd", "Cu", "Cu", "Cu", "Cu", "Cu", "Cu", "Cu", "Cu", "Pd", "Pd", "Cu", "Cu", "Cu", "Cu", "Cu", "Cu", "Pd", "Pd", "Cu", "Cu", "Cu", "Cu", "Cu", "Cu", "Pd", "Pd", "Cu", "Cu", "Cu", "Cu"], "cartesian_positions_angstrom": [[0.001, 4.159, -11.16], [0.001, 0.598, -11.16], [-2.518, 4.16, -11.165], [2.517, 4.16, -11.165], [-1.278, 5.933, -9.865], [-1.278, 2.372, -9.865], [1.272, 5.934, -9.863], [1.272, 2.373, -9.863], [-0.005, 0.441, -8.467], [-0.005, 4.003, -8.467], [-2.522, 4.152, -8.421], [2.514, 4.151, -8.42], [0.002, 6.183, -6.965], [0.002, 2.621, -6.968], [-1.278, 5.383, -6.898], [1.282, 1.821, -6.898], [-1.278, 1.823, -6.902], [1.283, 5.383, -6.899], [2.519, 2.665, -6.881], [-2.516, 2.665, -6.887], [0.002, 3.565, -5.683], [0.004, 0.009, -5.679], [-3.767, 4.439, -5.673], [3.778, 4.44, -5.678], [-1.253, 4.446, -5.667], [1.258, 4.444, -5.671], [-2.507, 3.576, -5.65], [2.517, 3.581, -5.648], [-0.003, 2.669, -4.412], [0.002, 6.228, -4.413], [-2.514, 2.674, -4.4], [-1.258, 1.779, -4.407], [1.253, 1.781, -4.404], [2.51, 2.672, -4.402], [1.262, 5.347, -4.402], [-1.262, 5.351, -4.4], [-2.518, 3.561, -3.147], [1.259, 4.451, -3.147], [0.0, 0.0, -3.147], [-1.259, 4.451, -3.147], [0.0, 3.561, -3.147], [-1.259, 0.89, -3.147], [2.518, 3.561, -3.147], [1.259, 0.89, -3.147], [-1.259, 5.341, -1.888], [-2.518, 2.67, -1.888], [1.259, 1.78, -1.888], [0.0, 6.231, -1.888], [1.259, 5.341, -1.888], [0.0, 2.67, -1.888], [-1.259, 1.78, -1.888], [2.518, 2.67, -1.888], [0.0, 0.0, -0.629], [-1.259, 4.451, -0.629], [2.518, 3.561, -0.629], [1.259, 0.89, -0.629], [-2.518, 3.561, -0.629], [1.259, 4.451, -0.629], [0.0, 3.561, -0.629], [-1.259, 0.89, -0.629], [1.259, 1.78, 0.629], [0.0, 6.231, 0.629], [-1.259, 1.78, 0.629], [2.518, 2.67, 0.629], [-1.259, 5.341, 0.629], [-2.518, 2.67, 0.629], [1.259, 5.341, 0.629], [0.0, 2.67, 0.629], [2.518, 3.561, 1.888], [1.259, 0.89, 1.888], [0.0, 3.561, 1.888], [-1.259, 0.89, 1.888], [0.0, 0.0, 1.888], [-1.259, 4.451, 1.888], [-2.518, 3.561, 1.888], [1.259, 4.451, 1.888], [-1.259, 1.78, 3.147], [2.518, 2.67, 3.147], [1.259, 5.341, 3.147], [0.0, 2.67, 3.147], [1.259, 1.78, 3.147], [0.0, 6.231, 3.147], [-1.259, 5.341, 3.147], [-2.518, 2.67, 3.147], [3.775, 4.454, 4.405], [-2.512, 3.559, 4.408], [0.007, 3.56, 4.407], [2.515, 3.562, 4.406], [-1.253, 4.451, 4.4], [0.004, 0.006, 4.404], [-3.768, 4.447, 4.41], [1.26, 4.453, 4.414], [-1.256, 1.801, 5.652], [-1.262, 5.354, 5.649], [0.006, 2.658, 5.674], [-0.009, 6.221, 5.671], [-2.523, 2.652, 5.674], [2.518, 2.659, 5.674], [1.262, 1.779, 5.684], [1.248, 5.345, 5.689], [3.77, 4.442, 6.884], [-1.267, 4.442, 6.886], [-0.027, 3.601, 6.901], [-0.028, 0.037, 6.9], [-2.505, 3.598, 6.898], [2.532, 3.6, 6.902], [-3.785, 4.398, 6.972], [1.252, 4.4, 6.974], [-1.264, 2.369, 8.42], [-1.264, 5.93, 8.421], [1.252, 2.211, 8.478], [1.252, 5.772, 8.478], [-2.509, 4.148, 9.868], [2.526, 4.148, 9.868], [-0.026, 4.148, 9.869], [-0.026, 0.588, 9.869], [-1.268, 2.375, 11.168], [-1.268, 5.936, 11.168], [1.251, 2.375, 11.165], [1.25, 5.936, 11.165], [-0.008, 4.154, 12.517], [-0.008, 0.593, 12.517], [2.503, 4.154, 12.518], [-2.533, 4.154, 12.518], [1.247, 5.934, 13.849], [1.247, 2.374, 13.849], [-1.27, 5.934, 13.851], [-1.27, 2.373, 13.851], [-2.532, 4.154, 15.187], [2.504, 4.154, 15.187], [-0.014, 4.154, 15.189], [-0.014, 0.593, 15.189], [-1.273, 5.934, 16.526], [-1.273, 2.374, 16.526], [1.245, 2.373, 16.525], [1.245, 5.934, 16.525], [-0.02, 0.594, 17.856], [-0.02, 4.154, 17.856], [-2.53, 4.154, 17.858], [2.505, 4.154, 17.858]]}, "structure_relaxed_in_r2scan": {"lattice_angstrom": [[5.035, 3.561, 0.0], [-5.035, 3.561, 0.0], [-1.253, -1.774, 30.417]], "species": ["Pd", "Pd", "Cu", "Cu", "Cu", "Cu", "Cu", "Cu", "Cu", "Cu", "Pd", "Pd", "C", "C", "C", "C", "C", "C", "C", "C", "C", "C", "C", "C", "C", "C", "C", "C", "C", "C", "C", "C", "C", "C", "C", "C", "C", "C", "C", "C", "C", "C", "C", "C", "C", "C", "C", "C", "C", "C", "C", "C", "C", "C", "C", "C", "C", "C", "C", "C", "C", "C", "C", "C", "C", "C", "C", "C", "C", "C", "C", "C", "C", "C", "C", "C", "C", "C", "C", "C", "C", "C", "C", "C", "C", "C", "C", "C", "C", "C", "C", "C", "C", "C", "C", "C", "C", "C", "C", "C", "C", "C", "C", "C", "C", "C", "C", "C", "Pd", "Pd", "Cu", "Cu", "Cu", "Cu", "Cu", "Cu", "Cu", "Cu", "Pd", "Pd", "Cu", "Cu", "Cu", "Cu", "Cu", "Cu", "Pd", "Pd", "Cu", "Cu", "Cu", "Cu", "Cu", "Cu", "Pd", "Pd", "Cu", "Cu", "Cu", "Cu"], "cartesian_positions_angstrom": [[-0.01, 4.126, -11.16], [-0.01, 0.565, -11.16], [-2.528, 4.133, -11.173], [2.507, 4.133, -11.173], [-1.287, 5.904, -9.868], [-1.287, 2.343, -9.868], [1.266, 5.904, -9.867], [1.265, 2.343, -9.867], [-0.01, 0.43, -8.464], [-0.01, 3.991, -8.464], [-2.528, 4.137, -8.43], [2.508, 4.137, -8.428], [-0.008, 6.181, -6.94], [-0.007, 2.622, -6.939], [-1.28, 5.374, -6.892], [1.266, 1.814, -6.895], [-1.28, 1.816, -6.891], [1.266, 5.375, -6.889], [2.51, 2.651, -6.875], [-2.526, 2.654, -6.875], [-0.002, 3.57, -5.686], [-0.008, -0.001, -5.681], [-3.79, 4.447, -5.671], [3.772, 4.444, -5.669], [-1.265, 4.443, -5.672], [1.265, 4.439, -5.669], [-2.529, 3.587, -5.66], [2.52, 3.573, -5.655], [-0.007, 2.675, -4.415], [-0.005, 6.227, -4.409], [-2.522, 2.677, -4.406], [-1.262, 1.786, -4.401], [1.246, 1.784, -4.401], [2.511, 2.667, -4.4], [1.254, 5.345, -4.404], [-1.262, 5.342, -4.405], [-2.518, 3.561, -3.147], [1.259, 4.451, -3.147], [0.0, 0.0, -3.147], [-1.259, 4.451, -3.147], [0.0, 3.561, -3.147], [-1.259, 0.89, -3.147], [2.518, 3.561, -3.147], [1.259, 0.89, -3.147], [-1.259, 5.341, -1.888], [-2.518, 2.67, -1.888], [1.259, 1.78, -1.888], [0.0, 6.231, -1.888], [1.259, 5.341, -1.888], [0.0, 2.67, -1.888], [-1.259, 1.78, -1.888], [2.518, 2.67, -1.888], [0.0, 0.0, -0.629], [-1.259, 4.451, -0.629], [2.518, 3.561, -0.629], [1.259, 0.89, -0.629], [-2.518, 3.561, -0.629], [1.259, 4.451, -0.629], [0.0, 3.561, -0.629], [-1.259, 0.89, -0.629], [1.259, 1.78, 0.629], [0.0, 6.231, 0.629], [-1.259, 1.78, 0.629], [2.518, 2.67, 0.629], [-1.259, 5.341, 0.629], [-2.518, 2.67, 0.629], [1.259, 5.341, 0.629], [0.0, 2.67, 0.629], [2.518, 3.561, 1.888], [1.259, 0.89, 1.888], [0.0, 3.561, 1.888], [-1.259, 0.89, 1.888], [0.0, 0.0, 1.888], [-1.259, 4.451, 1.888], [-2.518, 3.561, 1.888], [1.259, 4.451, 1.888], [-1.259, 1.78, 3.147], [2.518, 2.67, 3.147], [1.259, 5.341, 3.147], [0.0, 2.67, 3.147], [1.259, 1.78, 3.147], [0.0, 6.231, 3.147], [-1.259, 5.341, 3.147], [-2.518, 2.67, 3.147], [3.782, 4.45, 4.4], [-2.521, 3.563, 4.403], [0.008, 3.563, 4.403], [2.524, 3.558, 4.406], [-1.256, 4.448, 4.4], [0.004, -0.004, 4.407], [-3.778, 4.449, 4.409], [1.268, 4.446, 4.408], [-1.256, 1.794, 5.656], [-1.258, 5.357, 5.655], [-0.001, 2.66, 5.668], [0.003, 6.216, 5.674], [-2.513, 2.659, 5.669], [2.518, 2.658, 5.673], [1.257, 1.779, 5.682], [1.264, 5.339, 5.68], [3.778, 4.432, 6.877], [-1.258, 4.432, 6.875], [-0.013, 3.593, 6.89], [-0.014, 0.031, 6.892], [-2.503, 3.593, 6.89], [2.533, 3.594, 6.892], [-3.777, 4.399, 6.94], [1.26, 4.4, 6.94], [-1.259, 2.357, 8.43], [-1.259, 5.917, 8.43], [1.258, 2.21, 8.464], [1.258, 5.771, 8.464], [-2.502, 4.125, 9.868], [2.534, 4.125, 9.868], [-0.019, 4.125, 9.868], [-0.019, 0.564, 9.868], [-1.261, 2.355, 11.173], [-1.261, 5.915, 11.173], [1.257, 2.348, 11.16], [1.257, 5.909, 11.16], [-0.0, 4.127, 12.517], [-0.0, 0.566, 12.517], [2.513, 4.127, 12.517], [-2.523, 4.127, 12.517], [1.256, 5.906, 13.864], [1.256, 2.346, 13.864], [-1.262, 5.904, 13.861], [-1.262, 2.344, 13.861], [-2.522, 4.122, 15.208], [2.514, 4.122, 15.208], [-0.004, 4.122, 15.208], [-0.004, 0.562, 15.208], [-1.263, 5.907, 16.552], [-1.263, 2.347, 16.552], [1.255, 2.345, 16.555], [1.255, 5.906, 16.555], [-0.007, 0.569, 17.899], [-0.007, 4.13, 17.899], [-2.52, 4.13, 17.899], [2.515, 4.13, 17.899]]}}], "notes_on_the_results": {"notes": ["the search could add or remove atoms at the chemical potentials given, as if from a reservoir, and the interface energy includes what that gained; had the two crystals been their only source, with pure elements left over, the same cells would give 4.30 J/m², or less if those elements reacted in turn"]}, "run_times": ["structure search with the learned potential PET-MAD, 4 runs (140 to 223 atoms): 1,183 to 2,126 s each on 16 vCPUs (AMD EPYC).", "r²SCAN relaxation in our DFT code, 2 runs (140 to 200 atoms): 160 to 451 s each on 16 vCPUs (AMD EPYC).", "r²SCAN single point in our DFT code (200 atoms): 511 s on 16 vCPUs (AMD EPYC).", "r²SCAN single point in our DFT code (140 atoms): 160 s on 16 vCPUs (AMD EPYC)."]}